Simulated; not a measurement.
{"formula": "DyCr2Si2", "space_group": "I4/mmm", "property": "plasma frequency and Fermi velocity", "method": {"name": "r²SCAN", "program": "Our DFT code and BoltzTraP2 26.3.1", "known_error": "In our tests on 28 metals, its plasma frequencies missed the measured ones by 13% in the median and were mostly too high, most of all in the magnets Fe and FeSn, at 1.7 and 2.6 times the measured."}, "notes": ["BoltzTraP2 interpolated the bands from 210 irreducible k-points. The sums over the Fermi surface are at 300 K, without spin–orbit coupling. The plasma frequency is Drude's, unscreened. All electrons are taken to have one mean free path λ, which isn't calculated. Correlations that make electrons heavier are left out.", "These are the figures of the magnetic order that is given, and can change much with that order.", "The remaining notes are on the crystal's structure and ground state.", "Dy is calculated as trivalent, with its 4f electrons held in the core, so their moment and levels are left out. Its PAW file is pslibrary's, regenerated with an added f projector that was set by agreement with VASP.", "r²SCAN can give a metal moments that are too large, or that the real one lacks, and can choose the wrong order.", "r²SCAN's large moments on Cr made several metals' volumes over 5% too large in our tests."], "values": {"plasma_frequency_eV": 3.09, "rms_fermi_velocity_1e5_m_per_s": 3.72, "resistivity_times_mean_free_path_1e-16_ohm_m2": 21.0, "lowest_plasma_frequency_eV": 2.65, "highest_plasma_frequency_eV": 3.28, "resistivity_times_mean_free_path_along_best_axis_1e-16_ohm_m2": 19.2, "resistivity_times_mean_free_path_along_worst_axis_1e-16_ohm_m2": 26.0}, "structure": {"cell": {"a": 3.971, "c": 10.689}, "sites": [["Dy", "2a", 0, 0, 0], ["Cr", "4d", 0, 0.5, 0.25], ["Si", "4e", 0, 0, 0.3888]], "relaxed_in": "r²SCAN", "starting_structure": "a calculated one from the Materials Project"}, "ground_state": {"method": "r²SCAN", "program": "our DFT code", "energy_above_hull_meV_per_atom": 0, "magnetic_order_without_4f_moments": "antiferromagnetic"}, "notes_on_the_results": {"notes": ["The plasma frequency is 3.28 eV in the ab plane and 2.65 along c, with a root mean square of 3.09. On their own k-mesh, these sums have 0.44 states per eV and atom at the Fermi level.", "The resistivity times λ is 19.2 × 10⁻¹⁶ Ω m² in the ab plane and 26.0 along c, with a harmonic mean of 21.0."]}, "run_times": {"this_property": ["Our DFT code, r²SCAN single point with band energies (5 atoms, 972 k-points, bands at 89 k-points, spin-polarised): 23 s on 4 vCPUs (AMD EPYC).", "Our DFT code, r²SCAN single point with band energies, 2 runs (5 atoms, 972 k-points, spin-polarised): 12 s (bands at 320 k-points) and 14 s (bands at 210 k-points) on 16 vCPUs (AMD EPYC).", "BoltzTraP2, band interpolation and Boltzmann transport, 2 runs (5 atoms, 4 bands): 4 s (89 irreducible k-points) and 5 s (210 irreducible k-points) on 4 vCPUs (AMD EPYC).", "Together these used 9.1 vCPU-minutes."]}}